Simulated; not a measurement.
{"formula": "AgMg2InSe4", "space_group": "Cm", "property": "point defect", "of": {"defect": "Sn on In's site"}, "method": {"name": "r²SCAN+rVV10 supercell at one k-point, searched from several starting structures in PBEsol, corrected for its size, and set against HSE06's band edges", "program": "VASP 6.6.1, with our DFT code for the band edges and the permittivity, and pydefect 0.10.1 for the correction"}, "notes": ["Charges from +1 to −1 were calculated, in a supercell of 48 atoms whose images lie 10.1 Å apart. There, at one mean-value k-point, away from Γ, VASP relaxed eleven defect structures with PBEsol, and then, with r²SCAN+rVV10, the best at each charge that the defect held. A relaxation stops, often at its first step in the second functional, once it is predicted to gain under 4 meV more in the first or 8 meV in the second, and that gain is counted. One that runs out of steps may have up to 50 meV left. The size correction (after Kumagai and Oba) uses a static permittivity of 8.3 to 9.8 by axis.", "Only the nearest neighbours are listed, so longer bonds may be left out.", "The remaining notes are on the crystal's structure and ground state.", "r²SCAN+rVV10 puts Cu's and Ag's filled d levels too high, so such a compound's gap is typically 0.6 to 1.1 eV too narrow, and can close."], "caution": "Some of these results are doubtful; see the notes after them.", "values": {"host_band_gap_eV": 1.16, "stable_charges": [1, 0], "further_charges_may_be_stable": true, "transition_levels": [{"charges": "+1/0", "above_valence_band_eV": null, "below_conduction_band_eV": null}], "formation_energy_with_fermi_level_at_valence_band_top_eV": {"+1": -0.06, "0": null, "-1": 1.82}, "formation_energy_with_fermi_level_in_mid_gap_eV": 0.52, "growth_for_these_energies": {"favours_the_defect": "most", "chemical_potentials_from_elements_at_0_K_eV": {"Sn": -0.49, "In": -1.05}, "in_equilibrium_with": ["the phases into which the crystal would decompose, in its place", "solid AgInSe₂ from the Materials Project", "solid AgSnSe₂ from the Materials Project"]}, "unpaired_electrons": {"+1": 0, "0": 1}}, "structure": {"cell": {"a": 15.444, "b": 4.238, "c": 7.34, "beta": 117.11}, "sites": [["Ag", "2a", 0, 0, 0], ["Mg", "2a", 0.2277, 0, 0.5757], ["Mg", "2a", 0.7388, 0, 0.0929], ["In", "2a", 0.4761, 0, 0.52], ["Se", "2a", 0.1876, 0, 0.2022], ["Se", "2a", 0.413, 0, 0.7843], ["Se", "2a", 0.6687, 0, 0.6945], ["Se", "2a", 0.9296, 0, 0.2799]], "relaxed_in": "r²SCAN+rVV10", "starting_structure": "a calculated one, made by putting other elements into a structure from the Materials Project or the Crystallography Open Database and relaxing it with the learned potential PET-OMat"}, "ground_state": {"method": "r²SCAN+rVV10", "program": "our DFT code", "energy_above_hull_meV_per_atom": 36, "magnetic_order": "none"}, "notes_on_the_results": {"notes": ["Aligned by the mean electrostatic potential, HSE06's valence-band top lies 0.41 eV below r²SCAN+rVV10's, and its conduction-band bottom 0.19 eV above r²SCAN+rVV10's, whose gap is 0.57 eV with the supercell's settings. Unless it is said below, a deep level stays put while those edges move, so its depth changes by that edge's shift.", "It isn't known whether the defect can turn negative.", "At a charge of +1, it has 4 Se at 2.51 to 2.61 Å, where In had 4 Se at 2.54 to 2.65 Å. At a charge of 0 the defect has the localised electron. 26% of its orbital is on one Sn, with 51% in all on four Se nearby. The Sn's 4 bonds to Se, of 2.51 to 2.61 Å, lengthen by between 0.10 and 0.13 Å.", "At a charge of −1 it or the atoms near it can rearrange, but the best such structure that was found misses being stable by 0.10 eV where it comes nearest: it has 4 Se at 2.90 to 2.93 Å, where In had 4 Se at 2.54 to 2.65 Å, and lies 0.5 Å off the site, and one Se atom has moved 0.8 Å away from the defect's site.", "These energies put the crystal 36 meV per atom above its competing phases of other formulas, so it is taken as level with them, which narrows the chemical potentials' range or fixes them.", "The following capture's numbers are only for information, and aren't settled, since the energy of one of its two charges isn't. At a charge of 0 the defect can capture a hole from the valence-band top, which frees 0.62 eV. The atoms then move, by 3.0 amu^½ Å in mass-weighted distance, and give 0.39 eV to phonons, so the emission peaks at 0.23 eV. Of that relaxation, 0.08 eV is the correction for the cell's size, mostly for the ions' polarisation beyond it. The motion and its forces are only those within the cell. By the forces that set off that motion, the phonons' mean energy is 22 meV, and so the Huang–Rhys factor is 18. That makes the band 0.21 eV wide at half its height in the cold, and 0.34 eV at 300 K. The two states' parabolas cross 0.04 eV up, which is the classical barrier to capture without light. Any error in HSE06's gap passes into these energies.", "At a charge of 0 the electron is loosely trapped. In our tests such ones came out up to 1.1 eV deeper than in HSE06, so that charge's energy and levels aren't settled.", "These numbers aren't settled, and are only for information. With the Fermi level at the valence-band top, the formation energy came out at 0.56 eV at a charge of 0. A localised carrier's energy is from an orbital of the distorted cell without it, and moves with its band edge from r²SCAN to HSE06. Counted from the valence-band top, the runs put the level (+1/0) at 0.62 eV.", "With the Fermi level less than 0.06 eV above the valence-band top its energy is below zero, so it would form until it had pushed the Fermi level back."], "on_the_method": {"known_error": "Twenty donors' levels were 0.15 eV from measured ones on average, but the seven deeper than 0.1 eV were 0.4 off and the worst 1.4; formation energies were 0.5 eV off for Schottky and Frenkel pairs, nearly all in halides, and a like calculation of neutral oxygen vacancies was 0.8 eV off."}}, "run_times": {"this_property": ["Our DFT code, r²SCAN single point, 2 runs (8 atoms): 10 s (48 k-points) and 22 s (200 k-points) on 4 vCPUs (AMD EPYC).", "Our DFT code, r²SCAN single point with band energies (8 atoms, 120 k-points, bands at 146 k-points): 12 s on 16 vCPUs (AMD EPYC).", "Our DFT code, r²SCAN single point with band energies (8 atoms, 120 k-points, bands at 21 k-points): 20 s on 4 vCPUs (AMD EPYC).", "Our DFT code, HSE06 single point with band energies (8 atoms, 80 k-points, bands at 1 k-point): 86 s on 16 vCPUs (AMD EPYC).", "Our DFT code, r²SCAN single point with band energies (8 atoms, 108 k-points, bands at 4 k-points): 17 s on 4 vCPUs (AMD EPYC).", "Our DFT code, r²SCAN DFPT Γ-point phonons, permittivity and Born charges with their ground state (8 atoms, 200 k-points, further k-points of its own for the field's response): 2.0 min on 16 vCPUs (AMD EPYC).", "pydefect, finite-size charge corrections, 17 runs: 2 to 4 s each on 4 vCPUs (AMD EPYC), summing to 39 s.", "Its runs, timed or not, include those on the perfect crystal, and any on an element, but not those behind its hull of competing phases."]}}